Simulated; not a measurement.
{"formula": "La2MgNi16", "space_group": "R3m", "property": "plasma frequency and Fermi velocity", "method": {"name": "r²SCAN", "program": "The DFT code and BoltzTraP2 26.3.1", "known_error": "In our tests on 28 metals, its plasma frequencies missed the measured ones by 13% in the median and were mostly too high, most of all in the magnets Fe and FeSn, at 1.7 and 2.6 times the measured."}, "notes": ["BoltzTraP2 interpolated the bands from 2128 irreducible k-points. The sums over the Fermi surface are at 300 K, without spin–orbit coupling. The plasma frequency is Drude's, unscreened. All electrons are taken to have one mean free path λ, which isn't calculated. Correlations that make electrons heavier are left out.", "These are the figures of the magnetic order that is given, and can change much with that order.", "The remaining notes are on the crystal's structure and ground state.", "r²SCAN can give a metal moments that are too large, or that the real one lacks, and can choose the wrong order."], "values": {"plasma_frequency_eV": 2.61, "rms_fermi_velocity_1e5_m_per_s": 1.78, "resistivity_times_mean_free_path_1e-16_ohm_m2": 18.8, "lowest_plasma_frequency_eV": 2.57, "highest_plasma_frequency_eV": 2.62, "resistivity_times_mean_free_path_along_best_axis_1e-16_ohm_m2": 18.3, "resistivity_times_mean_free_path_along_worst_axis_1e-16_ohm_m2": 20.0, "spin_polarisation_of_current_percent": 63}, "structure": {"cell": {"a": 8.389, "c": 12.143}, "sites": [["La", "3a", 0, 0, 0], ["La", "3a", 0, 0, 0.3103], ["Mg", "3a", 0, 0, 0.5682], ["Ni", "3a", 0, 0, 0.7633], ["Ni", "9b", 0.164, 0.836, 0.8348], ["Ni", "9b", 0.1681, 0.8319, 0.1493], ["Ni", "9b", 0.1689, 0.8311, 0.4915], ["Ni", "18c", 0.0405, 0.3741, 0.326]], "relaxed_in": "r²SCAN", "starting_structure": "a calculated one from the Alexandria database"}, "ground_state": {"method": "r²SCAN", "program": "dft", "energy_above_hull_meV_per_atom": 30, "magnetic_order": "ferromagnetic"}, "notes_on_the_results": {"notes": ["The plasma frequency is 2.62 eV in the ab plane and 2.57 along c, with a root mean square of 2.61.", "The resistivity times λ is 18.3 × 10⁻¹⁶ Ω m² in the ab plane and 20.0 along c, with a harmonic mean of 18.8.", "The mean plasma frequency is 2.35 eV for the majority spin and 1.12 eV for the minority spin, which add in squares. In these sums the two spins have 0.16 and 0.91 states per eV and atom, with root-mean-square velocities of 4.10 and 0.83 × 10⁵ m/s. With one relaxation time, the current's spin polarisation is 63%, in favour of the majority spin."]}, "run_times": {"this_property": ["r²SCAN single point with band energies, 24 runs (19 atoms, 400 k-points, spin-polarised): from 90 s (bands at 50 k-points) to 3.4 min (bands at 160 k-points) on 16 vCPUs (Intel Xeon), summing to 60 min.", "BoltzTraP2, band interpolation and Boltzmann transport, 5 runs (19 atoms, 26 bands): from 6 s (50 irreducible k-points) to 39 s (2,128 irreducible k-points) on 4 vCPUs, summing to 72 s.", "Together these used 16 vCPU-hours."]}}